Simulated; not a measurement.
{"formula": "La2Sc2Ga2O", "space_group": "I4/mmm", "property": "orbital make-up of the electronic states", "method": {"name": "r²SCAN, with Löwdin's projections of the states", "program": "our DFT code", "known_error": "In our tests on 61 crystals, our DFT code and VASP agreed within 0.05 eV on a centre and 1 point on a share nine times in ten, but another choice of orbitals often changes a share by 10 to 60% of itself, and typically moves a centre by 0.1 eV, or by 0.3 for an early metal's d and 0.7 for a metal's p."}, "notes": ["Our DFT code projects the states on free atoms' orbitals, made orthogonal by Löwdin's method, and our own script averages over energy, so counts and shares are approximate.", "A shell's centre is the mean energy of the middle 80% of its filled states, over all its element's atoms, and its marks are the means around their 10% and 90% points. Its count includes its share of the bonds, so a formally empty shell has one too.", "What a shell has below the lowest energy that is counted, as in the 2s bands of N, O and F, is left out, so its count can be short.", "Energies are from the Fermi level, and states are counted down to −12 eV, or −17 for Ga 4s. A shell may have gaps between its marks, so its centre is a mean and needn't be a level. Weight in a distant band can pull a mark far out, and the centre too.", "Densities of states are of both spins, and are converged to about 5%, except beside narrow peaks and in dips. Those at the Fermi level are averaged over about 0.1 eV, so beside a steep edge they take in its tail.", "The rest of the states lies in shells that aren't named, such as most elements' outer s, or in no orbital, as between the atoms. Most metals' empty p shells aren't projected on, so their neighbours' counts and shares take in part of that weight.", "The d shells of La and Sc are wide enough to take in part of the neighbours' states, so their weight in the filled states and at the Fermi level can be too high.", "The f shell of La is empty in the free atom, so its count is mixed in from other states, and its weight in the filled states and at the Fermi level depends much on the projection."], "values": {"filled_shells": {"La 5d": {"electrons_per_atom": 2.0, "centre_eV": -1.83, "lower_mark_eV": -6.0, "upper_mark_eV": -0.6}, "La 4f": {"electrons_per_atom": 0.1, "centre_eV": -1.37, "lower_mark_eV": -5.2, "upper_mark_eV": -0.3}, "Sc 3d": {"electrons_per_atom": 1.6, "centre_eV": -2.35, "lower_mark_eV": -6.3, "upper_mark_eV": -0.6}, "Ga 4s": {"electrons_per_atom": 1.2, "centre_eV": -6.03, "lower_mark_eV": -7.0, "upper_mark_eV": -4.7}, "Ga 4p": {"electrons_per_atom": 2.5, "centre_eV": -1.37, "lower_mark_eV": -2.6, "upper_mark_eV": -0.6}, "O 2p": {"electrons_per_atom": 4.9, "centre_eV": -6.09, "lower_mark_eV": -7.0, "upper_mark_eV": -5.6}}, "states_at_the_fermi_level_per_eV_per_atom": 0.33, "mean_states_per_eV_per_atom_in_ranges_from_the_fermi_level": {"−1.5 to 0 eV": 0.71, "−0.3 to 0 eV": 0.18, "0 to 0.3 eV": 0.97, "0 to 1.5 eV": 0.93}, "shares_at_the_fermi_level_percent": {"La 5d": 55, "Ga 4p": 21, "Sc 3d": 12, "La 4f": 5, "Ga 4s": 1, "O 2p": 1, "the rest": 6}, "states_at_the_fermi_level_per_eV_per_atom_of_its_element": {"La 5d": 0.63, "La 4f": 0.057, "Sc 3d": 0.14, "Ga 4s": 0.012, "Ga 4p": 0.24, "O 2p": 0.017}}, "structure": {"cell": {"a": 4.393, "c": 16.34}, "sites": [["La", "4e", 0, 0, 0.1671], ["Sc", "4c", 0, 0.5, 0], ["Ga", "4e", 0, 0, 0.3788], ["O", "2a", 0, 0, 0]], "relaxed_in": "r²SCAN", "starting_structure": "a calculated one from the Alexandria database"}, "ground_state": {"method": "r²SCAN", "program": "our DFT code", "energy_above_hull_meV_per_atom": 0, "magnetic_order": "none"}, "notes_on_the_results": {"notes": ["Within 1.5 eV of the Fermi level the density of states, per eV and atom and averaged over about 0.1 eV, is highest (1.61) at −1.00 eV. It stays above half of that from −1.18 to −0.63 eV. Within 1.5 eV of the Fermi level it is lowest (0.16) at −0.20 eV."]}, "run_times": {"this_property": ["Our DFT code, r²SCAN single point with density of states (7 atoms, 9×9×9 k-mesh, 16×16×16 k-mesh for the density of states): 21 s on 16 vCPUs (AMD EPYC)."]}}